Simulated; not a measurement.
{"formula": "Sc6SbSe5", "space_group": "C2/m", "property": "Mössbauer parameters", "of": {"nucleus": "121Sb"}, "method": {"name": "r²SCAN", "program": "dft", "known_error": "In our tests its isomer shifts missed 16 measured ones by 0.5 mm/s on average, and its quadrupole couplings missed 83 measured ones of various elements, three of them Sb's, by 10% in the median."}, "notes": ["The parameters are for atoms at rest. Velocities are for the γ ray of 37.13 keV. The coupling is eQVzz, for the ground level's tabulated quadrupole moment Q of −543 mb (Stone, IAEA, INDC(NDS)-0833, 2021).", "The isomer shift is against InSb, from the density at the nucleus by a straight line that is fitted to the measured shifts of 16 sites. In our tests that line put InSb itself at +0.47 mm/s, and not at zero. How well it ranks similar crystals hasn't been tested.", "Spin–orbit coupling is left out, which can move the gradients at and beside Sb. In our tests it moved some heavy elements' by next to nothing, and Bi's in Bi₂Se₃ by over half."], "values": {"sites": {"Sb": {"isomer_shift_mm_per_s": 1.69, "quadrupole_coupling_mm_per_s": null}}}, "structure": {"cell": {"a": 6.776, "b": 11.738, "c": 6.789, "beta": 109.53}, "sites": [["Sc", "4i", 0.2569, 0, 0.7422], ["Sc", "8j", 0.2417, 0.329, 0.7393], ["Sb", "2a", 0, 0, 0], ["Se", "2d", 0, 0.5, 0.5], ["Se", "4g", 0, 0.3326, 0], ["Se", "4h", 0, 0.1635, 0.5]], "relaxed_in": "r²SCAN", "starting_structure": "a calculated one from the Alexandria database"}, "ground_state": {"method": "r²SCAN", "program": "dft", "energy_above_hull_meV_per_atom": 41, "magnetic_order": "none"}, "notes_on_the_results": {"notes": ["At Sb the calculation gives a quadrupole coupling eQVzz of −0.02 mm/s, from Vzz = +0.052 at 51° to its shortest bond (to Sc) and η = 0.53 (a coarser mesh of k-points changes it by 0.11 mm/s), with Vzz in 10²¹ V/m². The mesh changes the quadrupole coupling by more than its size, so it isn't given as a value.", "By Löwdin's projections, Sb's valence shell holds 1.57 s and 4.17 p electrons, of which the p orbital along the axis of Vzz holds 1.39 electrons, and the two across it 1.39 each on average. These counts move charge from anions to cations, so they compare only between sites with like neighbours, and to about 0.03 electron. In our tests an imbalance of under 0.2 electron followed the gradient poorly. In a few test crystals an s electron was worth about −19 mm/s of shift, and a p electron +1."]}, "run_times": {"this_property": ["r²SCAN single point with electric field gradients, 2 runs (12 atoms): 12 s (360 k-points) and 27 s (768 k-points) on 16 vCPUs (AMD EPYC).", "r²SCAN single point (12 atoms, 360 k-points): 21 s on 16 vCPUs (AMD EPYC).", "Together these used 16 vCPU-minutes."]}}